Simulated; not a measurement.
{"formula": "BaLa2Ti3O10", "space_group": "Cmcm", "property": "second-order optical susceptibility", "method": {"name": "the symmetry of the structure as r²SCAN relaxed it, within 0.03 Å", "program": "dft", "known_error": "It is exact for that structure, but the relaxation can lose a weak distortion, and can't find one that the starting structure's symmetry forbids."}, "notes": ["The remaining notes are on the crystal's structure and ground state.", "The gap in r²SCAN is typically 20 to 30% too narrow, by our tests."], "values": {"powder_d_pm_per_V": 0.0, "largest_d_with_pump_and_harmonic_polarised_alike_pm_per_V": 0.0}, "structure": {"cell": {"a": 3.914, "b": 28.37, "c": 7.679}, "sites": [["Ba", "4c", 0, 0.2589, 0.25], ["La", "4c", 0, 0.4266, 0.25], ["La", "4c", 0, 0.579, 0.25], ["Ti", "4a", 0, 0, 0], ["Ti", "8f", 0, 0.1473, 0.5039], ["O", "4b", 0, 0.5, 0], ["O", "4c", 0, 0.1456, 0.25], ["O", "4c", 0, 0.875, 0.25], ["O", "4c", 0, 0.9865, 0.25], ["O", "8f", 0, 0.0669, 0.0424], ["O", "8f", 0, 0.2081, 0.5433], ["O", "8f", 0, 0.367, 0.0064]], "relaxed_in": "r²SCAN", "starting_structure": "a calculated one from the Materials Project"}, "ground_state": {"method": "r²SCAN", "program": "dft", "energy_above_hull_meV_per_atom": 0, "magnetic_order": "none"}, "notes_on_the_results": {"notes": ["It is zero, since the crystal has an inversion centre.", "The remaining notes are on the crystal's structure and ground state.", "The crystal's relaxation began in space group Cmc2_1 with 32 atoms in the primitive cell, and ended within 0.03 Å of the higher symmetry of space group Cmcm."]}}